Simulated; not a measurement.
{"material": "amorphous Ge₄₇Sb₁₅Se₃₈", "family": "selector and phase-change alloys", "design": {"base": "Ge", "second": "Se", "second_percent": 38, "third": "Sb", "third_percent": 15, "fourth": null, "fourth_percent": 0}, "nominal_atomic_percent": {"Ge": 47.0, "Sb": 15.0, "Se": 38.0}, "method": "One cell of this glass, which learned potentials quenched from the melt and DFT then relaxed. One cell's values scatter about the glass's. The melts were cooled under a load, which was chosen to bring six trial glasses near their measured densities. So fast a quench leaves more disorder than a real glass has, and the composition may really crystallise or unmix. VASP then calculated the cells in r²SCAN+rVV10 at one k-point, without spin. A cell counts as relaxed if no force is over 0.15 eV/Å. A learned potential proposes how the ions follow a strain or a field, and directions in which it slides are pinned. That can leave one cell's modulus a fifth too high. The moduli are Voigt's averages, an upper bound. Neighbours are counted within 0.4 Å of the sum of their covalent radii but not across four-membered rings, and their means are over the atoms. The mean bond length averages each kind of bond's median. The formation energy is from the elements' crystals and molecules, whose runs had their own cutoff and k-meshes, with no correction. The electrons' responses are plain r²SCAN's. The spectrum is of independent electrons on a finer mesh, with the empty bands raised by HSE06's shift. Tauc's line is fitted where α is 100,000 to 400,000 per cm. The index is at 1550 nm, from that spectrum alone. The index leaves out the defects' absorption, below the Tauc gap or under 0.25 eV in r²SCAN. A nearly gapless cell's index can be a fifth from the others'.", "check_against_measurements": {"summary": "Against measurements on chalcogenide films and glasses, this method's mean error, and its root-mean-square error in a change, were: density 3% low and 4% (32 cases, and 1 with no value); Young's modulus 14% low and 20% (32 cases); index 7% high and 11% (18 cases); dielectric constant κ 4% high and 24% (8 cases, and 2 with no value); Tauc gap 22% low and 29% (27 cases). Over amorphous materials of all sorts, they were 1% high and 2% for 50 bond lengths, and 1% high and 13% for 53 coordination numbers. Between like materials the Tauc gap did no better than predicting no change. There were too few cases to judge dielectric constant κ. No formation energy or thermal conductivity was compared.", "properties": {"density": {"bar": "met", "least_change_taken_as_resolved": "10%"}, "Young's modulus": {"bar": "missed, with an error in a change of 20%, against a bar of 13% and 44% for predicting no change", "least_change_taken_as_resolved": "22%"}, "refractive index": {"bar": "missed, with an error in a change of 11%, against a bar of 3.5% and 22% for predicting no change", "least_change_taken_as_resolved": "13%"}, "mean bond length": {"bar": "missed, with an error in a change of 2.7% among films, against a bar of 2% and 22% for predicting no change", "least_change_taken_as_resolved": "4%"}, "mean coordination number": {"bar": "missed, with an error in a change of 13% (15% among films), against a bar of 10% and 69% for predicting no change", "least_change_taken_as_resolved": "17%"}}, "failed": {"Tauc gap, between like materials": "an error in a change of 29%, against a bar of 9% and 24% for predicting no change"}}, "atoms_in_the_cell": {"Ge": 48, "Sb": 16, "Se": 39}, "density_g_per_cm3": 5.132, "youngs_modulus_gpa": 40.878, "mean_coordination": 3.107, "mean_bond_length_angstrom": 2.547, "formation_energy_ev_per_atom": -0.044, "bulk_modulus_gpa": 27.562, "shear_modulus_gpa": 16.315, "failures": [], "structure_from_the_learned_potential": {"cubic_cell_side_angstrom": 14.054, "positions_angstrom": {"Ge": [[4.333, 4.763, 8.794], [1.25, 5.848, 10.199], [3.016, 5.671, 12.096], [8.892, 12.052, 13.065], [4.758, 1.817, 10.445], [13.413, 10.267, 1.745], [3.388, 10.774, 9.536], [10.114, 8.547, 11.915], [6.203, 4.706, 7.187], [2.527, 7.043, 3.138], [2.729, 3.035, 8.156], [12.503, 8.16, 4.228], [8.613, 7.625, 8.049], [13.645, 4.847, 5.592], [4.801, 10.163, 3.199], [11.988, 4.575, 7.448], [9.591, 9.322, 9.658], [1.244, 11.298, 13.485], [12.504, 7.981, 11.832], [7.742, 1.586, 8.15], [10.089, 10.315, 6.369], [12.688, 2.653, 8.762], [11.389, 2.173, 10.825], [11.342, 10.612, 8.447], [13.092, 1.614, 12.534], [10.893, 13.178, 8.403], [1.244, 2.351, 11.757], [1.864, 3.883, 5.968], [10.453, 1.694, 5.184], [11.463, 11.731, 4.835], [13.071, 9.961, 13.177], [12.446, 13.416, 13.201], [11.054, 14.012, 2.267], [6.944, 13.262, 11.18], [12.814, 0.44, 7.516], [3.161, 7.806, 13.563], [3.716, 1.251, 6.674], [8.145, 8.268, 3.695], [5.17, 0.147, 0.114], [8.059, 8.56, 1.256], [0.811, 3.455, 9.596], [8.099, 3.554, 1.562], [6.452, 6.509, 3.758], [6.002, 9.95, 0.996], [3.23, 12.994, 13.058], [4.012, 8.397, 10.195], [10.484, 5.007, 13.172], [13.634, 7.677, 9.689]], "Sb": [[7.498, 11.076, 7.064], [6.97, 6.497, 13.976], [6.366, 13.804, 3.449], [0.907, 11.604, 10.067], [10.003, 7.737, 5.64], [12.74, 0.065, 4.834], [0.267, 3.499, 2.028], [13.938, 9.806, 8.04], [13.012, 5.483, 12.517], [10.09, 9.894, 0.158], [5.648, 8.733, 12.661], [8.361, 5.028, 8.78], [2.576, 12.841, 6.123], [6.979, 12.418, 0.952], [0.537, 6.163, 0.818], [4.969, 6.759, 5.934]], "Se": [[4.758, 11.789, 11.565], [2.401, 3.641, 13.384], [0.292, 7.117, 5.412], [6.062, 2.369, 6.289], [8.901, 6.492, 11.962], [10.199, 13.984, 13.937], [9.149, 13.956, 6.739], [5.162, 1.57, 2.046], [10.181, 11.766, 2.838], [9.118, 1.368, 3.06], [5.08, 4.919, 11.043], [6.24, 1.477, 12.455], [9.974, 5.166, 1.409], [4.861, 6.738, 1.958], [9.754, 4.211, 6.681], [7.52, 4.412, 3.806], [0.91, 13.664, 8.313], [3.411, 5.013, 4.463], [2.644, 0.446, 11.196], [4.031, 12.429, 3.505], [12.357, 2.608, 0.513], [6.465, 8.641, 7.679], [2.155, 1.801, 4.845], [2.812, 6.654, 8.448], [12.69, 7.643, 1.792], [3.229, 8.983, 4.55], [4.125, 11.185, 7.31], [9.545, 3.124, 12.022], [1.839, 10.035, 1.397], [5.959, 0.006, 8.974], [10.05, 0.187, 10.389], [12.399, 4.038, 3.746], [1.949, 8.829, 11.603], [11.661, 6.547, 8.746], [8.08, 11.163, 9.679], [6.993, 10.322, 4.289], [11.945, 11.58, 11.752], [13.972, 12.942, 0.903], [13.517, 10.427, 4.467]]}}, "structure_relaxed_by_dft": {"cubic_cell_side_angstrom": 14.018, "positions_angstrom": {"Ge": [[4.34, 4.603, 8.54], [1.274, 5.741, 9.946], [2.93, 5.774, 11.927], [8.746, 11.999, 13.224], [4.697, 1.823, 10.479], [13.4, 9.979, 1.47], [3.595, 10.639, 9.436], [10.096, 8.609, 12.009], [6.297, 4.703, 7.046], [2.413, 6.935, 3.04], [2.872, 2.673, 7.918], [12.268, 8.107, 4.142], [8.395, 7.707, 8.132], [13.604, 4.897, 5.615], [4.575, 10.173, 3.073], [11.918, 4.496, 7.405], [9.565, 9.352, 9.724], [1.471, 11.514, 13.568], [12.399, 7.822, 11.688], [7.849, 1.677, 8.383], [10.079, 10.372, 6.386], [12.743, 2.608, 8.74], [11.447, 2.085, 10.803], [11.376, 10.527, 8.458], [13.137, 1.513, 12.497], [11.037, 13.077, 8.5], [1.311, 2.282, 11.697], [1.8, 3.839, 5.948], [11.105, 2.273, 4.863], [11.377, 11.74, 4.805], [13.636, 9.565, 12.903], [12.559, 13.23, 13.189], [10.992, 13.848, 2.348], [6.949, 13.432, 11.39], [12.865, 0.405, 7.521], [3.166, 7.988, 13.551], [3.265, 0.83, 5.951], [7.86, 8.404, 3.736], [5.292, 0.329, 0.36], [8.031, 8.716, 1.303], [0.984, 3.287, 9.457], [8.129, 3.353, 1.603], [6.305, 6.507, 3.555], [6.034, 10.167, 0.924], [3.474, 13.06, 13.293], [4.677, 8.292, 9.81], [10.433, 4.905, 13.09], [13.528, 7.521, 9.542]], "Sb": [[7.736, 11.581, 7.177], [6.983, 6.635, 13.925], [5.362, 0.088, 4.114], [1.114, 11.351, 10.17], [9.669, 7.838, 5.672], [12.891, 0.05, 4.828], [0.51, 3.454, 1.748], [13.968, 9.74, 8.034], [12.939, 5.327, 12.328], [10.176, 9.915, 0.351], [5.653, 8.865, 12.572], [8.294, 5.093, 8.782], [1.947, 12.478, 6.197], [7.071, 12.59, 1.352], [0.566, 6.129, 0.588], [4.889, 6.692, 5.784]], "Se": [[4.874, 11.862, 11.671], [2.442, 3.651, 13.287], [0.157, 7.172, 5.389], [6.491, 2.384, 6.413], [8.862, 6.517, 11.977], [10.296, 13.858, 13.937], [9.225, 13.86, 6.982], [4.748, 1.767, 2.203], [9.799, 11.8, 3.01], [9.402, 1.584, 3.219], [4.955, 4.875, 10.84], [6.155, 1.732, 12.599], [9.868, 5.087, 1.346], [4.615, 6.642, 1.762], [9.713, 4.056, 6.693], [7.474, 4.466, 3.743], [0.965, 13.631, 8.453], [3.381, 4.902, 4.436], [2.726, 0.347, 11.318], [3.511, 12.365, 3.413], [12.42, 2.519, 0.527], [6.233, 8.746, 7.896], [1.48, 1.849, 4.635], [2.818, 6.482, 8.174], [12.643, 7.471, 1.687], [3.092, 8.832, 4.483], [4.069, 11.317, 7.211], [9.529, 3.074, 11.824], [2.06, 9.924, 1.335], [6.009, 0.057, 9.107], [10.258, 0.003, 10.533], [12.546, 4.096, 3.602], [1.689, 8.906, 11.597], [11.518, 6.506, 8.602], [8.129, 11.273, 9.789], [6.549, 10.264, 4.531], [12.284, 11.334, 11.749], [13.999, 12.908, 1.037], [13.339, 10.365, 4.31]]}}, "run_times": ["melt and quench on a learned NEP in LAMMPS, and an anneal on PET-MAD-S 1.6, 6 runs (97 to 103 atoms): 1,247 to 1,454 s each on 4 vCPUs (AMD EPYC).", "r²SCAN+rVV10 relaxation in VASP, 6 runs (97 to 103 atoms): 549 to 1,263 s each on 16 vCPUs (AMD EPYC).", "r²SCAN response to a field in VASP, 3 runs (97 to 103 atoms): 2,876 to 3,905 s each on 16 vCPUs (AMD EPYC).", "r²SCAN+rVV10 force constants in VASP, 3 runs (97 to 103 atoms): 410 to 729 s each on 16 vCPUs (AMD EPYC, Intel Xeon).", "r²SCAN+rVV10 elastic constants in VASP, 6 runs (97 to 103 atoms): 878 to 1,571 s each on 16 vCPUs (AMD EPYC).", "HSE06 levels in VASP, 4 runs (97 to 103 atoms): 171 to 471 s each on 16 vCPUs (AMD EPYC).", "r²SCAN optical spectrum in VASP, 4 runs (97 to 103 atoms): 486 to 744 s each on 16 vCPUs (AMD EPYC).", "r²SCAN response to a field in VASP, with no result: 112 s on 16 vCPUs (AMD EPYC)."]}